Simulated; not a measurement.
{"title": "Diffusion of Sb through hexagonal NbN, by N vacancies", "series": ["Guests in hexagonal NbN, on the N site", "Sb in conducting nitrides, on a non-metal's site"], "method": "Plane-wave PAW DFT in our DFT code, in a neutral periodic cell of the ideal crystal, of fixed size, at 0 K, with no zero-point energy or spin–orbit coupling. The learned potential PET-OMat-S 1.0 proposed starting structures, and gives none of the values. r²SCAN relaxed them with quicker settings: a 2×2×2 k-mesh, a smearing of 0.2 eV, coarser grids, larger cores for a host's late metals, and plane waves that fade out around 390 eV. r²SCAN's energies are single points at those structures, on a 6×6×6 mesh (interpolated from a coarser one) with that cutoff at 510 eV and a search for lower electronic and magnetic states, and are extrapolated from a smearing of 0.1 eV to none. PBEsol, RPBE and optB86b-vdW gave single points on the coarse mesh, with spin only where r²SCAN has moments and with those structures stretched to each one's own lattice, and take r²SCAN's correction for the mesh.", "search": "The potential found 8 forms and tried 29 paths between them. r²SCAN then made 6 relaxations, screened the saddles that could matter by single points, and made 7 climbing-image elastic bands, from bent starts. No saddle's vibrations were calculated. The search allows one vacancy, within 5.2 Å of the guest, and at most one host atom on a wrong site, so it leaves out clusters of vacancies. This is diffusion through the perfect lattice, while in a real film grain boundaries are often much faster.", "definitions": "The migration barrier is the highest saddle of the lowest path found on which the guest can travel without end, over the defect's lowest form. The pair has to travel as a whole, so the vacancy must also get round the guest, or leave it and come back. A binding energy is positive where the two attract. The activation energies are the highest saddle over the lone guest on its site, with and without the cost of making the vacancy, and hold at low temperature while few guests are paired. But where a vacancy costs less than the binding energy, most guests on these sites are paired in equilibrium, so the one with equilibrium vacancies counts from the pair, and equals the migration barrier. Clusters aren't allowed for. A guest that prefers another sort of site has to pay that difference too. A removed host atom goes to a reservoir at either of two limits. Each is where the host meets that pure element (body-centred cubic Nb; N₂ gas) or, if that comes first, where the other element's vacancies cost nothing. Each method has its own limits, which are named as in r²SCAN. These are outer bounds, which ignore antisites, the host's other compounds and any that the guest would form. A relaxation volume is by how much the defect would swell the crystal at a fixed shape (which the bulk modulus also assumes), and directions are on the conventional cell's three axes.", "known_errors": "Against measurements, the main method's activation energies with equilibrium vacancies, taken at a pure element's chemical potential or midway between the two and not at these records' narrower limits, were 51% off on average (2.25 eV, and at worst 101% too high, for Mo in MoSi₂) for 10 cases in TiC, ZrC, NbC, NiAl, MoSi₂, TiSi₂, CoSi₂ and TiN, and 9 were too high. That misses our mark for the values. The other functionals erred alike. The cell's size and the search's limits explain a part. The rest, which wasn't tested, is probably that real samples are off stoichiometry, and diffuse by clusters of defects or along boundaries. So diffusion in a real film may be many decades faster. The barrier wasn't checked apart from the other terms. In tests, a final mesh 1.6 times as dense moved 9 barriers by 0.01 eV on average (0.4% of their size, and 0.03 eV at most), and 21 vacancies' formation energies by 0.03 eV on average (1.4% of their size, and 0.13 eV at most). Cells of twice the size moved 14 barriers by 0.09 eV on average (3.0% of their size, and 0.39 eV at most), and 12 vacancies' formation energies by 0.07 eV on average (2.3% of their size, and 0.29 eV at most). VASP in our DFT code's place moved 7 barriers by 0.01 eV on average (0.3% of their size, and 0.02 eV at most), and 4 vacancies' formation energies by 0.01 eV on average (0.3% of their size, and 0.02 eV at most). The search can miss a lower path or form. Of 53 routes that a test searched again, twice as hard and with other potentials, 4 ended with a saddle or a resting form over 0.1 eV lower, and 2 with one that much higher, by up to 23% of the barrier. Binding energies are less sure in proportion. The denser mesh moved 7 of them by 0.03 eV on average (9% of their size, and 0.06 eV at most), and the larger cells moved 10 by 0.04 eV (10%, and 0.14 eV at most).", "doubts": ["Some of these results are doubtful; see the notes after them."], "host": {"name": "hexagonal NbN", "structure": "WC type", "space_group": "P-6m2 (187)", "r²SCAN lattice constants, Å": [2.953, 2.953, 2.876], "r²SCAN bulk modulus, GPa": 332, "supercell": "128 sites, at least 11.5 Å from their images", "formation energy, eV per atom": {"r²SCAN": -1.33, "PBEsol": -1.33, "RPBE": -0.95, "optB86b-vdW": -1.34}, "r²SCAN mean Bader charges, e": {"Nb": 1.59, "N": -1.59}, "r²SCAN chemical potentials, in eV from the pure elements'": {"Nb-rich": {"Nb": 0.0, "N": -2.66}, "N-rich": {"Nb": -2.66, "N": 0.0}}}, "values": {"migration barrier, eV": {"r²SCAN": 4.21, "PBEsol": 3.97, "RPBE": 3.81, "optB86b-vdW": 3.91}, "vacancy's formation energy, eV": {"against pure N": {"r²SCAN": 4.62, "PBEsol": 4.64, "RPBE": 3.73, "optB86b-vdW": 4.63}, "Nb-rich": {"r²SCAN": 1.96, "PBEsol": 1.97, "RPBE": 1.82, "optB86b-vdW": 1.96}, "N-rich": {"r²SCAN": 4.62, "PBEsol": 4.64, "RPBE": 3.73, "optB86b-vdW": 4.63}}, "activation energy with equilibrium vacancies, eV": {"Nb-rich": {"r²SCAN": 5.68, "PBEsol": 5.48, "RPBE": 5.17, "optB86b-vdW": 5.43}, "N-rich": {"r²SCAN": 8.34, "PBEsol": 8.14, "RPBE": 7.08, "optB86b-vdW": 8.1}}, "binding energy of the lowest pair, eV": {"r²SCAN": 0.49, "PBEsol": 0.46, "RPBE": 0.46, "optB86b-vdW": 0.44}, "activation energy at a fixed concentration of vacancies, eV": {"r²SCAN": 3.72, "PBEsol": 3.51, "RPBE": 3.35, "optB86b-vdW": 3.47}, "r²SCAN binding energy of a pair 5.11 Å apart, partly with the quicker settings, eV": 0.09, "the path's highest hop that moves the guest": {"in which": "the guest moves 2.79 Å", "its top over the lowest pair, eV": {"r²SCAN": 4.09, "PBEsol": 3.97, "RPBE": 3.81, "optB86b-vdW": 3.91}}, "directions": "That barrier is for travel within the (0 0 1) plane or any equivalent. A vacancy that goes further than 5.2 Å from the guest wasn't tried, and might open more directions at that barrier.", "migration barrier in all three dimensions (an upper bound), eV": {"r²SCAN": 5.21, "PBEsol": 5.07, "RPBE": 4.64, "optB86b-vdW": 4.98}, "agreement": "r²SCAN, PBEsol, RPBE and optB86b-vdW put the migration barrier from 3.81 to 4.21 eV, a spread of 10% of r²SCAN's value."}, "rates": {"about": "Each is log₁₀ of a rate in s⁻¹, as ν exp(−E/kT) with that functional's energy. ν is 13 THz, the frequency in a sine-shaped well of the limiting hop's r²SCAN height, length and mass. That leaves out the entropy and the number of equivalent hops, which can add two or more decades, and an error of 0.1 eV is 0.75 decades at 400 °C.", "one pair's passages over the highest saddle": {"100 °C": {"r²SCAN": -43.8, "PBEsol": -40.5, "RPBE": -38.3, "optB86b-vdW": -39.7}, "400 °C": {"r²SCAN": -18.4, "PBEsol": -16.6, "RPBE": -15.4, "optB86b-vdW": -16.2}, "800 °C": {"r²SCAN": -6.7, "PBEsol": -5.5, "RPBE": -4.8, "optB86b-vdW": -5.3}}}, "the lowest form, in r²SCAN": {"form": "The guest is on a site of N, 0.1 Å from its centre. Empty site: N (2.8 Å from the guest).", "guest's nearest atoms' distances, Å": {"Nb": [2.45, 2.45, 2.45, 2.49, 2.49, 2.49], "N": [3.02, 3.02, 3.02, 3.02, 3.02, 3.02, 3.03]}, "guest's Bader charge, e": -0.72, "guest's Bader volume, Å³": 18.1, "guest's moment, μB": 0.0, "relaxation volume, Å³": 22.3, "atoms around the guest (x y z from it, Å)": "Nb 0.00 -1.98 1.44; Nb 1.72 0.99 1.44; Nb -1.72 0.99 1.44; Nb 1.62 0.93 -1.64; Nb 0.00 -1.87 -1.64; Nb -1.62 0.93 -1.64; N 3.02 0.03 -0.10; N 1.48 -2.62 -0.10; N 1.53 2.60 -0.10; N -1.49 -2.62 -0.10; N -1.53 2.60 -0.10; N -3.02 0.03 -0.10; N 0.00 0.00 -3.03"}, "the highest saddle, in r²SCAN": {"on a hop in which": "an atom of N moves 2.9 Å", "that atom's nearest atoms' distances, Å": {"Nb": [2.04, 2.05, 2.27, 2.27, 2.42, 2.42], "N": [2.25]}, "guest's nearest atoms' distances, Å": {"Nb": [2.44, 2.44, 2.46, 2.46, 2.48, 2.48], "N": [2.96, 2.97, 2.97, 2.97, 3.05, 3.05, 3.06]}, "guest's Bader charge, e": -0.71, "guest's Bader volume, Å³": 17.9, "guest's moment, μB": 0.0, "relaxation volume, Å³": 23.3, "atoms around the guest (x y z from it, Å)": "Nb -1.62 0.84 1.61; Nb -1.63 0.84 -1.61; Nb 1.70 0.85 -1.56; Nb 1.70 0.85 1.56; Nb 0.03 -1.94 -1.55; Nb 0.03 -1.94 1.55; N 1.57 2.51 0.00; N -2.97 -0.06 0.00; N 0.04 -0.09 -2.97; N 0.04 -0.09 2.97; N -1.45 -2.69 0.00; N 3.05 -0.07 0.00; N 1.49 -2.67 0.00"}, "path": {"about": "Energies here are r²SCAN's with the quicker settings, over form A, which is the lowest with the final ones. These hops can be repeated without end, and each round advances the guest by 2.56 Å along [1 2 0] on average.", "forms": {"A": {"energy, eV": 0.0, "form": "The guest is on a site of N, 0.1 Å from its centre. Empty site: N (2.8 Å from the guest)."}, "B": {"energy, eV": 0.15, "form": "The guest is on a site of N, 0.08 Å from its centre. Empty site: N (2.9 Å from the guest)."}, "C": {"energy, eV": 0.54, "form": "The guest is on a site of N, 0.0 Å from its centre. Empty site: N (5.1 Å from the guest)."}}, "hops": [{"from": "B", "to": "C", "in which": "an atom of N moves 2.9 Å", "top, eV": 4.15}, {"from": "C", "to": "B", "in which": "an atom of N moves 2.9 Å", "top, eV": 4.15}, {"from": "B", "to": "B", "in which": "the guest moves 2.79 Å", "top, eV": 4.11}, {"from": "B", "to": "B", "in which": "an atom of N moves 2.94 Å", "top, eV": 3.83}]}, "notes_on_the_results": {"doubts": ["The final run for another saddle fell 0.05 eV into another electronic or magnetic state, and the atoms weren't relaxed again."]}, "run_times": ["r²SCAN relaxation of the perfect supercell, in our DFT code (128 atoms): 78 s on 16 vCPUs (AMD EPYC).", "r²SCAN single points at the full cutoff, on the fine mesh with a search for lower electronic states, and on the coarse mesh, in our DFT code, 2 runs (127 to 128 atoms): 504 to 542 s each on 16 vCPUs (AMD EPYC).", "single points in PBEsol, RPBE, optB86b-vdW, in our DFT code, 2 runs (127 to 128 atoms): 111 to 119 s each on 8 vCPUs (AMD EPYC).", "relaxations of a reference crystal or molecule in each functional, in our DFT code, 8 runs (1 to 6 atoms): 7 to 54 s each on 8 vCPUs (AMD EPYC).", "a search for forms and paths with the learned potential PET-OMat-S 1.0, which only proposes structures (127 atoms): 662 s on 8 vCPUs (AMD EPYC).", "a stretch of the search for the lowest path, which is many r²SCAN relaxations and elastic bands, in our DFT code (127 atoms): 165 s on one H100.", "r²SCAN single points at the full cutoff, on the fine mesh with a search for lower electronic states, and on the coarse mesh, in our DFT code, 5 runs (127 to 128 atoms): 33 to 133 s each on one H100.", "single points in PBEsol, RPBE, optB86b-vdW, in our DFT code, 2 runs (127 to 128 atoms): 12 to 55 s each on one H100.", "a search for single sites' forms with the learned potential PET-OMat-S 1.0, which only proposes structures, 2 runs (127 to 128 atoms): 55 to 200 s each on 4 vCPUs (Intel Xeon).", "r²SCAN relaxations of one site, in our DFT code, 2 runs (127 to 128 atoms): 66 to 116 s each on 8 vCPUs (AMD EPYC, AMD EPYC 9755)."]}